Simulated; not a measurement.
{"formula": "Mn2Cm3Sb3O14", "space_group": "R-3m", "property": "magnetic ground state among collinear orders", "method": {"name": "r²SCAN+U (U = 1.7 eV on Mn)", "program": "dft", "known_error": "On oxides and halides with a U in our tests, it told rightly whether a magnet has a net moment or is an antiferromagnet in 158 of 184, missed measured ordered moments by 0.3 μB on average, and gave an order to 10 of 11 that really have none."}, "notes": ["The moments are spins alone, and a site's is that within a sphere whose radius is about 0.4 of its atom's shortest bond.", "A label such as Mn1 counts that element's sites, in the structure's order.", "The values with spin–orbit coupling rest on a further run, with no atom moved and the spins started along c. All the others leave it out.", "Nearly all the compounds of Cm from which the hull is built are copies of like elements' compounds, so a missing competing phase is likelier than usual.", "In our tests on oxides, the gap in r²SCAN with a U missed measured ones by 0.5 eV on average, and was about as often too wide as too narrow."], "caution": "Some of these results are doubtful; see the notes after them.", "values": {"magnetic_order": "ferrimagnetic", "kind_of_order_is_decided_in_this_method": false, "net_moment_μB_per_formula_unit": 7.0, "magnetisation_T": 0.29, "site_moments_μB": {"Mn1": -4.1, "Mn2": 4.26, "Cm": [6.41, -6.41]}, "with_spin_orbit": {"sizes_of_spin_moments_μB": {"Mn": {"from": 4.1, "to": 4.26}, "Cm": 6.23}, "net_spin_moment_μB_per_formula_unit": 6.83}, "without_it_on_the_same_k_points": {"sizes_of_spin_moments_μB": {"Mn": {"from": 4.1, "to": 4.26}, "Cm": 6.41}, "net_spin_moment_μB_per_formula_unit": 7.0}, "list_of_orders": [{"order": "the ground state's order (spins opposed in 2/3 of the Cm–Mn1 pairs at 3.65 Å and 1/3 of the Cm–Mn2 pairs at 3.74 Å)", "energy_meV_per_magnetic_atom": -14.8}, {"order": "spins opposed in 2/3 of the Cm–Mn1 pairs at 3.65 Å and 2/3 of the Cm–Mn2 pairs at 3.74 Å", "energy_meV_per_magnetic_atom": -14.5}, {"order": "spins opposed in all of the Cm–Mn1 pairs at 3.65 Å and none of the Cm–Mn2 pairs at 3.74 Å", "energy_meV_per_magnetic_atom": -12.1}, {"order": "Cm opposed to Mn (spins opposed in all of the Cm–Mn1 pairs at 3.65 Å and all of the Cm–Mn2 pairs at 3.74 Å)", "energy_meV_per_magnetic_atom": -12.0}, {"order": "parallel spins", "energy_meV_per_magnetic_atom": 0}]}, "structure": {"cell": {"a": 7.487, "c": 17.613}, "sites": [["Mn", "3a", 0, 0, 0], ["Mn", "3b", 0, 0, 0.5], ["Cm", "9d", 0.5, 0, 0.5], ["Sb", "9e", 0.5, 0, 0], ["O", "6c", 0, 0, 0.115], ["O", "18h", 0.1325, 0.8675, 0.6859], ["O", "18h", 0.149, 0.851, 0.4429]], "relaxed_in": "r²SCAN+U (U = 1.7 eV on Mn)", "starting_structure": "a guess, made by putting other elements into another crystal's structure, with its cell estimated from like compounds, by learned potentials and a fit to DFT's volumes"}, "ground_state": {"method": "r²SCAN+U", "program": "dft", "energy_above_hull_meV_per_atom": 0}, "notes_on_the_results": {"notes": ["By their coarse meshes of k-points, the list's energies can be several meV off.", "The magnetic order is undecided, since the lowest states are too close to rank with confidence. One of them has a net moment of 3.0 μB per formula unit, and the values are for another. Spins are opposed in 2/3 of the Cm–Mn1 pairs at 3.65 Å and in 2/3 of the Cm–Cm pairs at 3.74 Å.", "This is the lowest state found from ten collinear starts. The list's distances and energies, per Mn or Cm atom, are from rougher runs with fewer k-points, on the structure relaxed from parallel spins. With the full k-points, and relaxed only where that promised a gain, this state lies 14.8 meV per Mn or Cm atom below parallel spins. Relaxing this order promised next to no gain, so its structure is the one to which the parallel start relaxed. The list leaves out further states, from −11.1 up."]}}